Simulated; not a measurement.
{"formula": "Mg2CdZn2S5", "space_group": "I-4m2", "property": "band gap under pressure", "method": {"name": "r²SCAN, from cells of slightly less and more volume with the shape and atoms relaxed, at 0 K", "program": "dft", "known_error": "In our tests of r²SCAN on nine mostly stiff crystals without moments, the gap's dE/d ln V was on average 1.0 eV from the measured one and its dE/dP 7 meV per GPa, though a soft crystal's error per GPa can be many times that."}, "notes": ["The remaining notes are on the crystal's structure and ground state.", "The gap in r²SCAN is typically 20 to 30% too narrow, by our tests."], "values": {"gap_slope_with_pressure_meV_per_GPa": 56.5, "gap_slope_with_log_volume_eV": -3.77, "least_direct_gap_slope_with_log_volume_eV": -3.77, "hydrostatic_bulk_modulus_GPa": 66.7}, "structure": {"cell": {"a": 3.943, "c": 28.148}, "sites": [["Mg", "4e", 0, 0, 0.3931], ["Cd", "2a", 0, 0, 0], ["Zn", "4e", 0, 0, 0.2041], ["S", "2c", 0, 0.5, 0.25], ["S", "4f", 0, 0.5, 0.0562], ["S", "4f", 0, 0.5, 0.6581]], "relaxed_in": "r²SCAN", "starting_structure": "a calculated one, made by putting other elements into a structure from the Materials Project or the Crystallography Open Database and relaxing it with the learned potential PET-OMat"}, "ground_state": {"method": "r²SCAN", "program": "dft", "energy_above_hull_meV_per_atom": 26, "band_gap_eV": 2.81, "magnetic_order": "none"}, "notes_on_the_results": {"notes": ["With 2% less and more volume (steps of 0.02 in ln V), and the shape and atoms relaxed, the pressure changes by +1.39 and −1.28 GPa, which is a bulk modulus of 66.7 GPa. Each 1% of volume changes a by 0.35% and c by 0.30%.", "The r²SCAN gap changes by +76 meV when squeezed and by −75 meV when stretched, so dE/d ln V is −3.77 eV and dE/dP is 56.5 meV per GPa.", "The gap stays direct, so the least direct gap has nearly the same slope."]}, "run_times": {"this_property": ["r²SCAN relaxation in a fixed cell, 5 runs (10 atoms, 200 k-points): from 8 s (2 steps) to 17 s (3 steps) on 16 vCPUs (AMD EPYC), summing to 51 s.", "r²SCAN single point with band energies, 3 runs (10 atoms, 49 k-points): from 11 s (bands at 29 k-points) to 14 s (bands at 34 k-points) on 4 vCPUs (AMD EPYC), summing to 38 s.", "Together these used 16 vCPU-minutes."]}}